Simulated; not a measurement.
{"formula": "CaCd2", "space_group": "P6_3/mmc", "property": "relaxed structure and formation energy", "method": {"name": "r²SCAN", "program": "dft", "known_error": "On alloys and other crystals with few anions or none in our tests, it missed measured formation enthalpies by 0.05 eV per atom and volumes by 1.5% on average. Its competing phases and elements may have used any of our builds. Put on one zero, their energies agreed within 0.13 meV per atom in nine of ten, but about one magnetic run in fifty ended in another state."}, "notes": ["A learned potential took the relaxation's first steps, and DFT finished it. No distortion of lower symmetry was looked for, except any that an order of spins or orbitals brings, so the crystal may be unstable against one.", "The hull is built from a list of measured and predicted phases of these elements, in the same method. Most of those were relaxed by a learned potential and then loosely by DFT, which in a few left the potential's cell as it was.", "The states at the Fermi level are averaged over about 0.1 eV.", "A label such as Cd1 counts that element's sites, in the structure's order.", "The formation energy is relative to fcc Ca and hcp Cd."], "values": {"formation_energy_eV_per_atom": -0.373, "energy_above_hull_meV_per_atom": 0, "cohesive_energy_eV_per_atom": 1.78, "band_gap_eV": 0.0, "states_at_fermi_level_per_eV_per_atom": 0.42, "unenhanced_sommerfeld_coefficient_mJ_per_K2_per_mol_of_atoms": 0.99, "density_g_per_cm3": 5.89, "volume_Å3_per_atom": 24.89, "magnetic_order": "none", "dimensions_of_bonding": 3, "is_polar": false, "nearest_neighbours_Å": {"Cd–Cd": 2.94, "Ca–Cd": 3.43}, "neighbours": {"Ca": "12 Cd (3 at 3.43 and 9 at 3.51 Å) and 4 Ca at 3.65 Å", "Cd1": "6 Cd at 2.98 Å and 6 Ca at 3.51 Å [icosahedron]", "Cd2": "6 Cd (2 at 2.94, 2 at 2.98 and 2 at 3.06 Å) and 6 Ca (2 at 3.43 and 4 at 3.51 Å) [icosahedron]"}, "lowest_mixture_of_other_formulas": [{"formula": "CaCd3", "space_group": "Pnma", "share_of_atoms": 0.667, "formation_energy_eV_per_atom": -0.308, "structure_is_by_analogy": true}, {"formula": "CaCd", "space_group": "Pm-3m", "share_of_atoms": 0.333, "formation_energy_eV_per_atom": -0.374, "structure_is_from": "the Materials Project"}], "energy_above_that_mixture_meV_per_atom": -43}, "structure": {"cell": {"a": 5.991, "c": 9.611}, "sites": [["Ca", "4f", "1/3", "2/3", 0.0601], ["Cd", "2a", 0, 0, 0], ["Cd", "6h", 0.83, 0.66, 0.25]], "relaxed_in": "r²SCAN", "before_relaxation": {"source": "a calculated one from the Materials Project", "space_group": "P6_3/mmc", "cell": {"a": 6.038, "c": 9.523}, "sites": [["Ca", "4f", "1/3", "2/3", 0.0602], ["Cd", "2a", 0, 0, 0], ["Cd", "6h", 0.8293, 0.6586, 0.25]]}}, "notes_on_the_results": {"notes": ["Another structure of this formula, one from the Materials Project in space group Imma, lies 2 meV per atom above the crystal, which counts as a tie, and its volume is about 5% larger.", "The relaxed crystal is itself among the listed phases, one from the Materials Project, and the Materials Project or the COD lists a sample in its space group.", "No lower state came from starting with parallel or opposed spins."]}, "run_times": {"relaxation_and_ground_state": ["r²SCAN single point, 9 runs (12 atoms): from 11 s (144 k-points, light settings) to 32 s (144 k-points, spin-polarised, light settings) on 4 vCPUs (AMD EPYC), summing to 3.6 min.", "r²SCAN single point, 2 runs (24 atoms, 72 k-points, spin-polarised, light settings): 20 to 26 s each on 16 vCPUs (AMD EPYC).", "r²SCAN relaxation, 2 runs (12 atoms, 4 steps): 11 s (196 k-points) and 15 s (384 k-points) on 16 vCPUs (AMD EPYC).", "r²SCAN single point with band energies (12 atoms, 196 k-points, bands at 88 k-points): 17 s on 16 vCPUs (AMD EPYC).", "Together these used 38 vCPU-minutes."]}}